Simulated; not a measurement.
{"material": "amorphous SiO₂/largely crystalline HfO₂ with an oxide layer of 50% Ce and 50% Sn", "family": "dipole layers between amorphous silica and largely crystalline hafnia", "design": {"dopant": "Sn", "codopant": "Ce", "share": 50}, "added_cations_1e14_per_cm2": {"Ce": 3.63, "Sn": 3.63}, "method": "Learned potentials made this structure. NEP89 quenched the two films, and PET-MAD relaxed them, and then, with every mass set to 25 u, melted the middle of the stack at 5000 K, held it at 3200 K for 4.5 ps, cooled it to 1400 K in 9 ps and then to 100 K, and relaxed it. r²SCAN at 500 eV (PAW, Γ point, dipole correction) then relaxed it for up to 12 steps, towards 0.12 eV/Å. Atoms tagged 0 stayed where the potentials put them, and those tagged 2 moved as one body. The undoped stacks' and crystalline oxides' values were calculated beforehand in the DFT code, with the same PAW files. A threshold shift is the vacuum step of a blank, which is the same stack with a layer of HfO₂, less this stack's.", "check_against_measurements": "This method missed its check: for six elements, differences between mean shifts were 0.32 V off, where 0.25 was allowed and predicting no change gives 0.44. That supports a large change's direction, and not its size. The other quantities are unchecked. No measured shift was compared for Ce. No measured shift was compared for Sn.", "limits": "There is no silicon channel, gate metal or fixed charge, and the layer was put at the interface by hand. The potentials have no explicit long-range electrostatics. PET-MAD's energies favour large dipoles more than r²SCAN's do, so it probably exaggerates differences between layers. The slab's free faces can set its gap. The melt's height is fixed by an assumed volume for each oxide, which the added thickness mostly repeats.", "note": "This is one small glass. Its step scatters from glass to glass by 0.6 to 1.2 V, depending on the layer, so only the mean of many is a prediction. A state's shares are as the DFT code divides it among the atoms, and another division would give other shares.", "zero_of_the_shifts": "The blank only adds HfO₂ to HfO₂, which should shift nothing, yet its vacuum step lies 0.26 ± 0.05 V from that of the stack with no layer, for an unknown cause. So the zero of these shifts is unsure by about that much, and those from the blank were mostly more negative than the measured ones.", "threshold_shift_of_all_cells_V": {"mean": -0.331, "standard_error": 0.055, "cells": 119, "mean_from_the_stack_with_no_layer": -0.073}, "left_out_of_the_mean_because": "the gap was under 0.2 eV", "r2SCAN": {"vacuum_step_hafnia_less_silica_eV": -0.334, "slab_gap_eV": 0.057, "highest_filled_state_shares": {"O": 0.95, "Si": 0.0, "Hf": 0.04, "Ce": 0.0, "Sn": 0.0}, "lowest_empty_state_shares": {"O": 0.03, "Si": 0.0, "Hf": 0.0, "Ce": 0.97, "Sn": 0.0}, "threshold_shift_V": -0.72, "largest_force_left_eV_per_angstrom": 0.093, "dopants": {"Ce": {"effective_coordination_number": 4.48, "oxygen_bond_angstrom": 2.212, "share_of_its_oxygens_on_Si": 0.35, "share_of_its_oxygens_on_Hf": 0.7}, "Sn": {"effective_coordination_number": 5.48, "oxygen_bond_angstrom": 2.051, "share_of_its_oxygens_on_Si": 0.05, "share_of_its_oxygens_on_Hf": 0.95}}, "Si_O_Si_bridges": 45, "oxygens_on_one_Si": 8, "O_O_bonds": 0}, "structure_from_the_learned_potentials": {"cell_angstrom": [10.5, 10.5, 30.0], "elements": "O Si O O O Si Si Si Si O O Si O O Si O O Si O O O Si O O O O O Si Si Si O O O O O Si O Si O Si O O O Si Si O O O Si Si O O Si O Si O O O O O O Si O O Si O O O O O O Si Hf O O Hf O Hf O Hf O O Hf O Hf O O O O O Hf Hf Hf O O Hf O O O Hf O Hf O Hf O O O O Hf Hf Hf Hf O Hf O O O Hf O O O O O Hf O Hf O O O O Hf O O O O Hf O O O O O Hf O O O O Ce O Ce O O O O O Ce O O O Sn O O Sn Ce Sn O O O Sn", "tags": "000101101000011110101101111000110100010111000001100111101000011001010111222211211122221111112221221122221111221112222112212122111112211121222211111111111111111111111111", "positions_angstrom": [[9.705, 2.914, 5.544], [5.353, 4.503, 6.955], [2.316, 9.972, 6.068], [4.913, 4.246, 10.96], [0.91, 6.389, 7.884], [9.618, 6.064, 12.271], [2.917, 8.932, 15.263], [0.956, 6.766, 6.285], [2.203, 6.163, 11.552], [6.154, 0.969, 8.15], [7.594, 1.298, 5.982], [10.492, 2.656, 8.694], [0.578, 3.699, 7.599], [7.549, 8.473, 10.477], [4.674, 7.687, 13.04], [1.714, 7.361, 10.332], [1.951, 10.41, 10.595], [9.18, 1.547, 6.32], [5.494, 9.908, 10.071], [6.654, 5.392, 6.575], [9.312, 4.475, 12.314], [2.949, 1.11, 11.233], [1.204, 1.643, 9.072], [3.233, 7.433, 12.24], [5.566, 8.872, 12.388], [9.962, 10.032, 12.735], [7.247, 3.591, 10.982], [7.882, 5.614, 7.581], [3.874, 9.891, 6.605], [2.011, 6.292, 9.07], [0.737, 6.4, 12.367], [6.502, 6.126, 10.327], [5.508, 2.968, 6.438], [2.895, 4.977, 12.473], [10.183, 0.298, 5.971], [0.75, 9.684, 6.534], [4.953, 0.424, 5.902], [7.794, 7.008, 9.909], [9.308, 1.839, 7.919], [3.601, 3.713, 11.756], [9.85, 0.029, 10.239], [2.439, 4.62, 17.299], [0.666, 5.363, 5.462], [6.073, 1.426, 6.584], [3.725, 6.947, 6.767], [9.153, 5.271, 6.736], [5.13, 4.514, 8.576], [2.204, 5.101, 10.149], [8.856, 3.364, 11.222], [10.303, 4.247, 6.277], [4.221, 5.457, 6.31], [9.877, 3.393, 9.969], [0.769, 0.138, 9.458], [7.496, 0.091, 11.748], [6.248, 4.554, 9.866], [3.804, 10.355, 8.169], [9.153, 1.96, 11.965], [2.442, 7.147, 5.831], [4.506, 8.368, 6.53], [0.769, 9.697, 8.167], [0.193, 8.203, 6.068], [6.502, 9.433, 11.206], [4.241, 8.247, 14.539], [7.91, 7.113, 8.231], [4.909, 0.551, 9.119], [3.17, 0.416, 12.685], [7.689, 4.542, 8.802], [4.143, 1.487, 10.172], [3.37, 6.848, 8.364], [2.402, 2.629, 11.414], [9.125, 6.555, 10.778], [9.086, 0.38, 11.68], [0.934, 6.5, 24.1], [0.926, 2.498, 22.531], [0.934, 5.023, 22.716], [4.432, 1.246, 24.112], [1.617, 8.632, 14.382], [3.783, 1.568, 14.414], [2.683, 5.349, 24.532], [7.934, 9.291, 17.103], [10.107, 2.994, 15.951], [5.713, 6.485, 20.426], [6.181, 3.909, 23.006], [6.184, 0.097, 24.538], [0.93, 1.242, 24.111], [7.93, 10.276, 22.717], [8.311, 3.38, 18.712], [9.509, 1.056, 20.427], [6.208, 9.08, 20.926], [4.397, 9.08, 18.708], [4.32, 3.995, 16.669], [4.474, 2.391, 20.161], [7.932, 6.498, 24.102], [4.428, 7.746, 22.524], [0.932, 10.278, 22.71], [2.835, 10.289, 18.068], [2.68, 2.539, 24.486], [7.927, 2.499, 22.526], [8.879, 5.277, 17.197], [8.273, 3.312, 16.568], [6.184, 7.789, 24.479], [7.931, 1.247, 24.11], [4.433, 10.274, 22.723], [2.682, 3.907, 23.01], [0.715, 3.591, 18.792], [9.293, 8.122, 16.312], [1.332, 9.297, 18.855], [4.404, 2.869, 12.94], [6.182, 9.161, 23.007], [9.681, 9.163, 22.996], [1.276, 2.909, 16.879], [4.456, 8.071, 20.426], [4.094, 1.674, 17.836], [4.432, 6.494, 24.107], [2.676, 7.792, 24.477], [9.674, 2.543, 24.488], [7.928, 7.749, 22.517], [1.096, 7.99, 20.286], [2.716, 8.995, 21.004], [9.683, 5.354, 24.53], [4.431, 5.022, 22.716], [3.082, 8.392, 16.767], [9.682, 7.794, 24.467], [7.857, 8.157, 20.196], [4.428, 2.495, 22.527], [2.68, 9.16, 23.002], [4.915, 5.926, 17.362], [8.409, 9.582, 18.911], [9.552, 3.708, 20.895], [6.245, 1.451, 19.439], [7.933, 2.284, 20.409], [9.683, 0.099, 24.528], [6.182, 5.347, 24.53], [9.75, 8.612, 20.889], [0.659, 6.136, 19.456], [5.205, 7.89, 16.974], [2.677, 0.097, 24.531], [6.235, 3.582, 20.847], [7.931, 5.026, 22.714], [0.934, 7.748, 22.513], [6.179, 2.54, 24.481], [9.68, 3.911, 23.011], [2.992, 0.976, 20.011], [8.293, 6.169, 19.856], [5.618, 6.403, 13.039], [4.31, 4.04, 18.998], [6.091, 4.43, 13.457], [5.967, 9.868, 16.721], [6.373, 5.255, 19.014], [6.231, 3.466, 17.25], [7.927, 1.209, 16.803], [7.738, 4.577, 14.999], [5.426, 1.922, 15.346], [1.344, 1.222, 17.837], [1.194, 8.896, 12.382], [2.622, 3.59, 20.815], [8.968, 6.771, 13.558], [3.039, 0.033, 15.577], [5.979, 1.303, 17.304], [2.775, 2.864, 15.488], [2.972, 6.725, 19.975], [2.417, 4.968, 19.307], [0.919, 1.719, 20.287], [8.435, 6.51, 15.519], [6.754, 7.567, 15.696], [6.811, 7.755, 18.277], [4.795, 4.76, 14.947], [9.649, 4.886, 19.202]]}, "structure_after_r2SCAN": {"cell_angstrom": [10.5, 10.5, 30.0], "elements": "O Si O O O Si Si Si Si O O Si O O Si O O Si O O O Si O O O O O Si Si Si O O O O O Si O Si O Si O O O Si Si O O O Si Si O O Si O Si O O O O O O Si O O Si O O O O O O Si Hf O O Hf O Hf O Hf O O Hf O Hf O O O O O Hf Hf Hf O O Hf O O O Hf O Hf O Hf O O O O Hf Hf Hf Hf O Hf O O O Hf O O O O O Hf O Hf O O O O Hf O O O O Hf O O O O O Hf O O O O Ce O Ce O O O O O Ce O O O Sn O O Sn Ce Sn O O O Sn", "tags": "000101101000011110101101111000110100010111000001100111101000011001010111222211211122221111112221221122221111221112222112212122111112211121222211111111111111111111111111", "positions_angstrom": [[9.705, 2.914, 5.544], [5.353, 4.503, 6.955], [2.316, 9.972, 6.068], [4.939, 4.175, 10.956], [0.91, 6.389, 7.884], [9.657, 6.012, 12.242], [3.087, 8.78, 15.267], [0.956, 6.766, 6.285], [2.241, 6.076, 11.538], [6.154, 0.969, 8.15], [7.594, 1.298, 5.982], [10.492, 2.656, 8.694], [0.578, 3.699, 7.599], [7.618, 8.448, 10.471], [4.757, 7.569, 12.977], [1.732, 7.348, 10.344], [1.907, 10.39, 10.607], [9.18, 1.547, 6.32], [5.555, 9.91, 10.043], [6.654, 5.392, 6.575], [9.347, 4.426, 12.307], [2.946, 1.054, 11.25], [1.204, 1.643, 9.072], [3.288, 7.336, 12.206], [5.599, 8.778, 12.312], [10.066, 9.972, 12.659], [7.277, 3.55, 10.963], [7.882, 5.614, 7.581], [3.874, 9.891, 6.605], [2.011, 6.292, 9.07], [0.78, 6.332, 12.354], [6.52, 6.106, 10.332], [5.508, 2.968, 6.438], [2.925, 4.9, 12.468], [10.183, 0.298, 5.971], [0.75, 9.684, 6.534], [4.953, 0.424, 5.902], [7.822, 6.976, 9.905], [9.308, 1.839, 7.919], [3.666, 3.63, 11.803], [9.814, 0.051, 10.194], [2.655, 4.476, 17.269], [0.666, 5.363, 5.462], [6.073, 1.426, 6.584], [3.725, 6.947, 6.767], [9.153, 5.271, 6.736], [5.13, 4.514, 8.576], [2.2, 5.076, 10.122], [8.879, 3.322, 11.222], [10.303, 4.247, 6.277], [4.221, 5.457, 6.31], [9.892, 3.386, 9.972], [0.749, 0.143, 9.45], [7.529, 0.033, 11.791], [6.252, 4.538, 9.864], [3.804, 10.355, 8.169], [9.167, 1.919, 11.977], [2.442, 7.147, 5.831], [4.506, 8.368, 6.53], [0.769, 9.697, 8.167], [0.193, 8.203, 6.068], [6.547, 9.396, 11.174], [4.361, 8.127, 14.466], [7.91, 7.113, 8.231], [4.909, 0.551, 9.119], [3.185, 0.293, 12.666], [7.689, 4.542, 8.802], [4.131, 1.442, 10.192], [3.37, 6.848, 8.364], [2.43, 2.572, 11.469], [9.162, 6.495, 10.749], [9.114, 0.34, 11.67], [1.186, 6.321, 24.037], [1.177, 2.319, 22.469], [1.185, 4.844, 22.653], [4.684, 1.067, 24.05], [1.764, 8.552, 14.364], [3.966, 1.4, 14.404], [2.935, 5.17, 24.469], [8.165, 9.168, 17.022], [10.324, 2.842, 15.9], [5.938, 6.317, 20.347], [6.433, 3.73, 22.943], [6.436, -0.081, 24.476], [1.182, 1.064, 24.049], [8.182, 10.097, 22.655], [8.562, 3.199, 18.643], [9.75, 0.895, 20.371], [6.455, 8.912, 20.856], [4.629, 8.929, 18.648], [4.522, 3.825, 16.678], [4.726, 2.252, 20.125], [8.184, 6.32, 24.04], [4.68, 7.568, 22.462], [1.184, 10.099, 22.648], [3.051, 10.147, 18.062], [2.932, 2.361, 24.424], [8.179, 2.32, 22.464], [9.039, 5.124, 17.156], [8.484, 3.141, 16.517], [6.436, 7.61, 24.417], [8.183, 1.068, 24.048], [4.685, 10.095, 22.661], [2.934, 3.728, 22.948], [0.942, 3.432, 18.746], [9.502, 7.949, 16.235], [1.554, 9.147, 18.806], [4.487, 2.77, 12.945], [6.433, 8.982, 22.945], [9.933, 8.985, 22.934], [1.481, 2.758, 16.842], [4.698, 7.918, 20.381], [4.322, 1.582, 17.752], [4.684, 6.315, 24.044], [2.927, 7.613, 24.415], [9.926, 2.364, 24.426], [8.179, 7.57, 22.455], [1.336, 7.826, 20.238], [2.956, 8.843, 20.934], [9.935, 5.175, 24.467], [4.683, 4.844, 22.654], [3.269, 8.188, 16.735], [9.934, 7.615, 24.405], [8.114, 8.015, 20.122], [4.68, 2.316, 22.464], [2.932, 8.981, 22.94], [5.152, 5.765, 17.323], [8.656, 9.438, 18.823], [9.783, 3.533, 20.823], [6.477, 1.304, 19.363], [8.172, 2.112, 20.355], [9.935, -0.08, 24.465], [6.434, 5.168, 24.468], [10.0, 8.46, 20.822], [0.892, 5.968, 19.406], [5.421, 7.732, 16.965], [2.929, -0.082, 24.468], [6.483, 3.41, 20.782], [8.183, 4.847, 22.652], [1.186, 7.569, 22.451], [6.431, 2.361, 24.419], [9.932, 3.732, 22.948], [3.242, 0.825, 19.941], [8.552, 6.032, 19.802], [5.678, 6.279, 12.972], [4.55, 3.897, 18.95], [6.247, 4.324, 13.438], [6.183, 9.707, 16.651], [6.625, 5.097, 18.952], [6.459, 3.299, 17.17], [8.143, 1.043, 16.72], [7.914, 4.425, 14.948], [5.644, 1.719, 15.249], [1.574, 1.08, 17.798], [1.313, 8.822, 12.391], [2.874, 3.431, 20.756], [9.006, 6.712, 13.521], [3.229, -0.125, 15.58], [6.195, 1.131, 17.24], [3.001, 2.703, 15.476], [3.203, 6.571, 19.916], [2.647, 4.81, 19.267], [1.152, 1.562, 20.246], [8.589, 6.36, 15.498], [6.92, 7.413, 15.63], [7.044, 7.602, 18.221], [4.984, 4.599, 14.923], [9.876, 4.728, 19.147]]}, "run_times": ["melt and quench of 2 cells with the learned potential PET-MAD, 64 runs (168 atoms): 2,200 to 5,643 s each on 4 vCPUs (AMD EPYC, Intel Xeon).", "r²SCAN relaxation, 127 runs (168 atoms): 482 to 7,716 s each on 16 vCPUs (AMD EPYC, Intel Xeon).", "HSE06 single point, 4 runs (168 atoms): 494 to 1,278 s each on 16 vCPUs (AMD EPYC, Intel Xeon)."]}